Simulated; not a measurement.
{"formula": "RbI3", "space_group": "Pnma", "property": "doping limits", "method": {"name": "r²SCAN+rVV10 supercells of the charged native defects, at one k-point, corrected for their size, and set against HSE06's band edges", "program": "VASP 6.6.1, with our DFT code for the band edges and the permittivity, and pydefect 0.10.1 for the correction", "known_error": "Where two crystals' limits differed by 0.75 eV or more, the one with the lower value had reached the higher measured carrier density in 26 of 26 p-type pairs, mostly against three oxides, and 36 of 47 n-type ones, and in wide gaps the limits can be too hopeful by 0.7 eV or more."}, "notes": ["The limits are from vacancies of Rb and I; the vacancy of a whole I₃ group; interstitial Rb and I; the antisites Rb on I and I on Rb. Net charges are in brackets, with any spin. The elements' usual charges are no guide here, so each is taken with its electrons paired at growing charges of both signs, up to one that is too great for it, and beyond 4 only as far as its ions' full charges lead. One that involves only Rb keeps its usual charge, though. Unpaired electrons are tried where one of those states has a level for them. A listed state needn't be the defect's stable one anywhere in the gap, and at a high charge may include carriers that the host traps beside it. A defect that rebuilds its bonds in a way that wasn't calculated may cost less, which would make a limit too hopeful. No group was calculated as an interstitial. The supercell has 48 atoms, and its images lie 9.7 Å apart. There, at one mean-value k-point, away from Γ, VASP relaxed 82 defect structures with PBEsol, and then, with r²SCAN+rVV10, each defect's best at each charge that it held. A relaxation stops, often at its first step in the second functional, once it is predicted to gain under 4 meV more in the first or 8 meV in the second, and that gain is counted. One that runs out of steps may have up to 50 meV left. The size correction (after Kumagai and Oba) uses a static permittivity of 4.9 to 10.8 by axis.", "A limit is the Fermi level at which the first of these native defects costs nothing, and says nothing of whether a dopant dissolves or is shallow. The growth may be as rich in I as the element is at 0 K, and isn't limited by the hot gas.", "The remaining notes are on the crystal's structure and ground state.", "The gap of a halide in r²SCAN+rVV10 is typically 25 to 35% too narrow, by our tests.", "With spin–orbit coupling a gap in r²SCAN+rVV10 is usually too narrow, so it needn't be nearer the real one than the gap without."], "caution": "Some of these results are doubtful; see the notes after them.", "values": {"host_band_gap_eV": 2.58, "p_type_limit_above_valence_band_eV": 0.06, "n_type_limit_below_conduction_band_eV": null, "growth_for_these_limits": "the best for each doping", "are_only_lower_bounds": true}, "structure": {"cell": {"a": 10.742, "b": 6.556, "c": 9.73}, "sites": [["Rb", "4c", 0.1695, 0.25, 0.0272], ["I", "4c", 0.1253, 0.25, 0.5443], ["I", "4c", 0.3428, 0.25, 0.3468], ["I", "4c", 0.4228, 0.25, 0.7625]], "relaxed_in": "r²SCAN+rVV10", "starting_structure": "a calculated one from the Materials Project"}, "ground_state": {"method": "r²SCAN+rVV10", "program": "our DFT code", "energy_above_hull_meV_per_atom": 0, "magnetic_order": "none"}, "notes_on_the_results": {"notes": ["Aligned by the mean electrostatic potential, HSE06's valence-band top lies 0.37 eV below r²SCAN+rVV10's, and its conduction-band bottom 0.24 eV above r²SCAN+rVV10's, whose gap is 1.97 eV with the supercell's settings. These values leave out spin–orbit coupling, which narrows the ground state's gap by 0.15 eV. The chemical potentials are bounded by the crystal's competing phases, calculated in our DFT code with r²SCAN+rVV10 at 0 K. Any lower form of its own formula is ignored.", "p-type limit: 0.06 eV, counted from the valence-band top into the gap. With the Fermi level there, the I vacancy (+) and interstitial I (+) cost nothing. The mean of this limit and that from DD-RSH-CAM's edge is too near zero to tell whether p-type doping is hindered. This is in the growth that favours p-type doping most, with chemical potentials, counted from the elements at 0 K, of −3.62 eV for Rb and 0.00 eV for I.", "In that growth, with the Fermi level at the valence-band top, the formation energies, in the order in which the donors would pin it, are −0.06 eV for the I vacancy (+), −0.06 eV for interstitial I (+), 0.03 eV for Rb on I (2+), 0.16 eV for the I₃ vacancy (+), 0.67 eV for I on Rb (+, spin 1/2), 0.95 eV for Rb on I (+, spin 1/2) and 1.15 eV for interstitial Rb (+). Around the I vacancy (+), its nearest I (at first 3.02 Å away) moves about 0.25 Å outwards, and its nearest Rb (at first 3.62 Å away) moves about 0.05 Å inwards, and two I have formed a bond of 3.30 Å.", "n-type limit: not settled, since the whole cell rearranged around the I vacancy (3−), one form of the I₃ vacancy (3−), the I₃ vacancy (4−), interstitial I (3−), one form of Rb on I (2−), Rb on I (4−) and I on Rb (4−), which might pin first. The structures that did settle put it at 0.83 eV or more, counted from the conduction-band bottom into the gap. With the Fermi level at that value, the Rb vacancy (−) costs nothing. This is with chemical potentials, counted from the elements at 0 K, of −3.32 eV for Rb and −0.10 eV for I, in equilibrium with solid RbI from the Materials Project.", "In that growth, with the Fermi level at the conduction-band bottom, the formation energies, in the order in which the acceptors would pin it, are −0.83 eV for the Rb vacancy (−), −1.08 eV for I on Rb (2−), −0.45 eV for the I vacancy (−), −0.71 eV for Rb on I (2−), −0.64 eV for the I₃ vacancy (3−), 0.00 eV for the I₃ vacancy (2−, spin 1/2), 0.06 eV for Rb on I (−, spin 1/2), 0.17 eV for interstitial I (−), 0.19 eV for I on Rb (−, spin 1/2) and 0.37 eV for the I₃ vacancy (−). Around the Rb vacancy (−), its 10 nearest I (at first 3.62 to 4.12 Å away) move by up to 0.1 Å outwards and 0.2 Å inwards.", "HSE06 often falls short in a gap this wide. DD-RSH-CAM, a hybrid whose exact exchange follows the crystal's screening in r²SCAN, puts the band edges 3.4 eV apart, by our DFT code and without spin–orbit coupling. With its edges in place of HSE06's, the same defects would give a p-type limit of 0.54 eV. In our tests on four oxides and nitrides, published n-type limits lay within about 0.2 eV of DD-RSH-CAM's, and three p-type ones between the two hybrids'.", "The I vacancy (3+), the I vacancy (2+), the I₃ vacancy (3+), the I₃ vacancy (2+), interstitial I (3+), interstitial I (2+), Rb on I (4+), Rb on I (3+), I on Rb (2+) and I on Rb (4+) are left out, since each doesn't hold that charge here, and takes electrons from the valence band or from distant atoms. Whether a defect holds a charge was tested only in PBEsol or r²SCAN, so a state that is left out might be held with the Fermi level between r²SCAN's band edge and HSE06's. The p-type limit lies beyond r²SCAN's own band edge, so such a state could pin the Fermi level sooner. One of the runs for interstitial I (3−) gave no usable energy, so a cheaper form may have been missed. A hole or an electron in a wide orbital that is made of a band's own states is taken to move with that band's edge from r²SCAN to HSE06. The formation energies above include that change, which is 0.37 eV for I on Rb (+, spin 1/2).", "A self-trapped hole in the perfect crystal, which isn't counted here, costs nothing with the Fermi level perhaps 0.21 eV above the valence-band top, so by this method it pins the Fermi level there first."]}, "run_times": {"this_property": ["Our DFT code, r²SCAN single point, 2 runs (16 atoms): 20 s (16 k-points) and 33 s (60 k-points) on 4 vCPUs (AMD EPYC).", "Our DFT code, r²SCAN single point with band energies, 3 runs (16 atoms, 16 k-points): from 17 s (bands at 27 k-points) to 28 s (bands at 54 k-points) on 16 vCPUs (AMD EPYC), summing to 71 s.", "Our DFT code, r²SCAN single point with band energies (16 atoms, 16 k-points, bands at 4 k-points): 17 s on 4 vCPUs (AMD EPYC).", "Our DFT code, HSE06 single point with band energies (16 atoms, 16 k-points, bands at 3 k-points): 3.0 min on 32 vCPUs (AMD EPYC).", "Our DFT code, r²SCAN single point with band energies (16 atoms, 45 k-points, bands at 4 k-points): 22 s on 4 vCPUs (AMD EPYC).", "Our DFT code, r²SCAN DFPT Γ-point phonons, permittivity and Born charges with their ground state (16 atoms, 24 k-points, further k-points of its own for the field's response): 46 s on 16 vCPUs (AMD EPYC).", "pydefect, finite-size charge corrections, 99 runs: 2 to 3 s each on 4 vCPUs, summing to 4.0 min.", "Our DFT code, r²SCAN DFPT permittivity and Born charges with their ground state (16 atoms, 24 k-points, further k-points of its own for the field's response): 27 s on 16 vCPUs (AMD EPYC).", "Our DFT code, RPA@r²SCAN dielectric matrix at one q-point with its ground state (16 atoms, 2 k-points, 2,859 empty bands, 100 eV screening cutoff): 5.1 min on 16 vCPUs (Intel Xeon).", "Our DFT code, DD-RSH-CAM single point (16 atoms, 16 k-points): 2.8 min on 32 vCPUs (Intel Xeon).", "Our DFT code, DD-RSH-CAM's screened stand-in single point with band energies (16 atoms, 16 k-points, bands at 3 k-points): 5.9 min on 32 vCPUs (Intel Xeon).", "Its runs, timed or not, include those on the perfect crystal, and any on an element, but not those behind its hull of competing phases."]}}